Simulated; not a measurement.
{"fragment": "Ir(acac)2", "formula": "IrC10H14O4", "abbreviations": {"acac": "acetylacetonate, C5H7O2"}, "face": "IrAl(110)", "about": "Part of a network of reactions for the thermal atomic layer deposition of IrAl on itself. The slab was cut from the crystal at rev-vdW-DF2's lattice (a = 3.006 Å), and is 6.5 Å thick, with its lowest 50% of atoms held and Al and Ir outermost. In rev-vdW-DF2 it had the lowest surface energy, by only 1 to 3%, of 8 endings of 5 low-index faces that aren't polar, each in its smallest cell, at chemical potentials midway between those of the film's equilibria with its two neighbouring solids. In rev-vdW-DF2's tests of this slab with Cl, CO and an adatom, a finer k-mesh than the energies' moved an energy of adsorption by up to 0.04 eV (2.2%), a wider cell (where the site was the same) by 0.02 eV (1.0%), and more held layers by 0.08 eV (4.1%), where the percentages are of those energies' mean size.", "method": "Plane-wave PAW DFT. rev-vdW-DF2 made the structures and vibrations, from starts that learned potentials proposed, and r²SCAN+rVV10, optB88-vdW and RPBE are single points on those structures. optB88-vdW is close kin to rev-vdW-DF2, so their agreement shows little, and RPBE has no dispersion, so it binds large fragments too weakly. A star marks what is adsorbed. Each fragment is alone in its cell on a clean face, where a film that grows is crowded and rough. Energies are electronic, with no zero-point energy unless they say so. The slab is Al56Ir56, with its lowest 56 atoms held, in a cell of 1.79 nm² by 25 Å, with a dipole correction. Its k-mesh is 2×2 shifted for structures and 2×2 shifted for energies, which are extrapolated from a Gaussian smearing of 0.2 eV. Each energy had a search for lower electronic states. rev-vdW-DF2's also tested for a magnet, and the other methods have spin only where it found one. Free molecules and solids were relaxed in rev-vdW-DF2 too, in cells and meshes of their own, and each method has one cutoff for them and the slab. Atoms count as bonded within 1.22 times the sum of their covalent radii plus 0.1 Å, and hollows of different stacking aren't told apart. Wavenumbers are with the slab held still, so by the reduced mass the stretch of a bond to one of its atoms is too low, by up to about half where that atom is much the lighter.", "search": "The learned potential PET-MAD relaxed 112 starts, which were made by docking it at random sites. It then tried 96 changes to the lowest. Another learned potential relaxed 144 more starts. DFT relaxed 5 of the proposed structures. Its state came from none of those searches' starts, but from a second search or a saddle's descent.", "known_errors": ["Against 9 binding energies of H, O and small molecules on Ru, Rh and Ir, derived from measurements, the mean absolute error was 0.33 eV (29% of the mean size) in rev-vdW-DF2, 0.49 (43%) in r²SCAN+rVV10, 0.33 (29%) in optB88-vdW and 0.29 (25%) in RPBE. In rev-vdW-DF2, all of them were too strong. RPBE's error is mostly that of NH₃ and two alkanes, which it binds too weakly or not at all. In rev-vdW-DF2, 7 differences between them of over 0.2 eV (0.61 on average) were 25% off, and 100% had the right sign. So rev-vdW-DF2 missed our pass mark (0.2 eV and 25%, with differences under 50% off and 85% right in sign). Trends between faces are barely tested. No measured case had a halogen, a precursor or a large ligand, or was on Mo or a compound.", "In all 26 whole reactions that were checked against tabulated enthalpies (of metal halides, carbonyls and RuO₄), all four methods put the way from the gaseous precursor to the film too far uphill, by a mean 1.6 to 1.9 eV a molecule (47% to 57% of the mean size). Their spread doesn't show this error, and how it's shared among the steps is unknown.", "A random 75 early fragments were searched again, about three times as hard and from another seed. In rev-vdW-DF2 that found a state over 0.1 eV lower (3% of a mean formation energy) in 6 of them, by at most 0.8 eV. The larger ones among them had had about 50 to 65 starts on PET-MAD, where later ones have 112."], "first_starts_that_became_something_else_on_PET-MAD": {"IrH(CH3C(O)CC(CH3)O)(acac)*": 2}, "formation_energy_eV": {"reaction": "Ir(solid) + 10 CH4(g) + 4 H2O(g) → Ir(acac)2* + 17 H2(g)", "rev-vdW-DF2": 9.7, "r²SCAN+rVV10": 10.72, "optB88-vdW": 9.29, "RPBE": 14.39, "range": "5.10 eV, 46% of their mean size (1.43 eV without RPBE)", "signs": "agree"}, "in_rev-vdW-DF2": {"bonded": "Ir to 1 Ir; O to 1 Al (×3); C to 1 Ir (×3); C to 1 Al and 1 Ir", "bonds_to_the_slab_Å": {"Ir1–Ir(s)": [2.52], "O7–Al(s)": [1.78], "C8–Ir(s)": [2.19], "C10–Ir(s)": [2.3], "O15–Al(s)": [1.93], "C22–Ir(s)": [2.24], "C24–Ir(s)": [2.33], "C24–Al(s)": [2.54], "O29–Al(s)": [1.89]}, "own_bonds_Å": {"Ir1–C6": 2.05, "C2–C6": 1.54, "C6–O7": 1.39, "C6–C8": 1.52, "C8–C10": 1.42, "C10–C11": 1.51, "Ir1–O15": 2.06, "C10–O15": 1.43, "C16–C20": 1.5, "Ir1–O21": 1.98, "C20–O21": 1.27, "C20–C22": 1.44, "C22–C24": 1.45, "C24–C25": 1.52, "Ir1–O29": 2.34, "C24–O29": 1.38}, "bader_charge_e": -2.0, "bader_charges_e": {"Ir1": 0.7, "C2": 0.01, "C6": 0.47, "O7": -1.28, "C8": -0.09, "C10": 0.29, "C11": -0.01, "O15": -1.17, "C16": -0.0, "C20": 0.75, "O21": -1.07, "C22": -0.11, "C24": 0.45, "C25": -0.01, "O29": -1.24}, "work_function_eV": {"clean": 5.18, "with_it": 4.44}, "d_band_centre_of_the_bonded_atoms_when_clean_eV": -1.7, "largest_move_of_a_slab_atom_Å": 0.31, "poses_and_their_eV_above_it_on_the_structures_mesh": [["Ir to 1 Ir; O to 1 Al (×3); C to 1 Ir (×3); C to 1 Al and 1 Ir", 0.0], ["Ir to 1 Ir; O to 1 Al (×2); C to 1 Ir (×3)", 0.27], ["Ir to 1 Ir; O to 1 Al (×3); C to 1 Ir (×4)", 0.3], ["Ir to 1 Ir; C to 1 Ir (×2); C to 1 Al and 1 Ir (×2); O to 1 Al (×2)", 0.4], ["Ir to 1 Al and 1 Ir; C to 1 Ir (×2); O to 1 Al (×2); C to 1 Al and 1 Ir (×2)", 0.53]], "structure_Å": "Ir1 0.00 0.00 2.30; C2 2.21 -0.23 4.14; H3 3.29 -0.25 4.36; H4 1.77 -1.16 4.53; H5 1.76 0.63 4.66; C6 2.02 -0.16 2.61; O7 2.59 -1.28 2.02; C8 2.65 1.12 2.08; H9 3.66 1.31 2.45; C10 1.80 2.26 1.99; C11 2.13 3.55 2.71; H12 1.54 4.40 2.35; H13 3.21 3.78 2.63; H14 1.88 3.40 3.77; O15 0.40 2.00 2.05; C16 -0.86 -4.08 3.35; H17 -1.64 -4.35 4.08; H18 0.13 -4.11 3.83; H19 -0.88 -4.84 2.55; C20 -1.10 -2.73 2.76; O21 -0.15 -1.88 2.88; C22 -2.38 -2.45 2.16; H23 -3.11 -3.23 2.40; C24 -3.01 -1.15 2.04; C25 -4.37 -1.03 2.71; H26 -4.94 -0.16 2.35; H27 -4.97 -1.94 2.62; H28 -4.16 -0.85 3.78; O29 -2.33 0.05 2.09; Ir(s) 0.01 -0.33 -0.20; Al(s) 2.50 -1.27 0.24; Ir(s) 2.47 1.49 -0.07; Al(s) -0.09 2.34 0.22; Ir(s) -2.54 -2.08 -0.04; Al(s) -2.47 0.63 0.30"}, "run_times": ["a search for a fragment's poses with the learned potential PET-MAD (141 atoms): 1,401 s on 16 vCPUs (AMD EPYC).", "relaxations with a learned potential, and not DFT (141 atoms): 32 s on one shared H100.", "rev-vdW-DF2 relaxation of a slab, 6 runs (112 to 141 atoms): 81 to 762 s each on 16 vCPUs (AMD EPYC, Intel Xeon).", "rev-vdW-DF2 single point on a slab, with a search for lower electronic states, 3 runs (112 to 141 atoms): 57 to 543 s each on 16 vCPUs (AMD EPYC).", "r²SCAN+rVV10 single point on a slab, with a search for lower electronic states, 2 runs (112 to 141 atoms): 245 to 711 s each on 16 vCPUs (AMD EPYC, Intel Xeon).", "optB88-vdW single point on a slab, with a search for lower electronic states, 2 runs (112 to 141 atoms): 48 to 75 s each on 16 vCPUs (AMD EPYC).", "RPBE single point on a slab, with a search for lower electronic states, 2 runs (112 to 141 atoms): 47 to 50 s each on 16 vCPUs (AMD EPYC).", "rev-vdW-DF2 force constants of an adsorbate by finite differences in the DFT code, 5 runs (141 atoms): 896 to 3,844 s each on 16 vCPUs (AMD EPYC, Intel Xeon)."]}